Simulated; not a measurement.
{"formula": "La2O2Te", "space_group": "I4/mmm", "property": "point defect", "of": {"defect": "Te on O's site"}, "method": {"name": "r²SCAN supercell at one k-point, searched from several starting structures in PBEsol, corrected for its size, and set against HSE06's band edges", "program": "VASP 6.6.1, with our DFT code for the band edges and the permittivity, and pydefect 0.10.1 for the correction", "known_error": "This sort of defect wasn't checked systematically, but donors' levels deeper than 0.1 eV were 0.4 eV from measured ones on average, and anion vacancies' 0.6 eV, and localised holes were up to 0.8 eV too deep; formation energies were 0.5 eV off for Schottky and Frenkel pairs, nearly all in halides, and a like calculation of neutral oxygen vacancies was 0.8 eV off."}, "notes": ["Charges from +2 to −2 were calculated, in a supercell of 60 atoms whose images lie 11.7 Å apart. There, at one mean-value k-point, away from Γ, VASP relaxed 14 defect structures with PBEsol, and then, with r²SCAN, the best at each charge that the defect held. A relaxation stops, often at its first step in the second functional, once it is predicted to gain under 4 meV more in the first or 8 meV in the second, and that gain is counted. One that runs out of steps may have up to 50 meV left. The size correction (after Kumagai and Oba) uses a static permittivity of 16 to 24 by axis.", "O₂ is taken as no richer than at 1000 K and 1 bar, and all else is at 0 K.", "The remaining notes are on the crystal's structure and ground state.", "The gap in r²SCAN is typically 20 to 30% too narrow, by our tests.", "With spin–orbit coupling a gap in r²SCAN is usually too narrow, so it needn't be nearer the real one than the gap without."], "caution": "Some of these results are doubtful; see the notes after them.", "values": {"host_band_gap_eV": 2.78, "stable_charges": [2, 1, 0], "transition_levels": [{"charges": "+2/+1", "above_valence_band_eV": null, "below_conduction_band_eV": null}, {"charges": "+1/0", "above_valence_band_eV": 0.31, "below_conduction_band_eV": 2.47, "kind": "hole localised at the defect"}], "formation_energy_with_fermi_level_at_valence_band_top_eV": {"+2": 4.17, "+1": 4.42, "0": 4.73}, "formation_energy_with_fermi_level_in_mid_gap_eV": 4.73, "growth_for_these_energies": {"favours_the_defect": "most", "chemical_potentials_from_elements_at_0_K_eV": {"Te": -0.32, "O": -3.86}, "in_equilibrium_with": ["solid La₂Te₃ (structure by analogy)"]}, "opposite_growth": {"chemical_potentials_from_elements_at_0_K_eV": {"Te": -0.3, "O": -2.2}, "in_equilibrium_with": ["solid La₂O₃ from the Materials Project"], "adds_to_formation_energy_eV": 1.64}, "unpaired_electrons": {"+2": 0, "+1": 1, "0": 0}}, "structure": {"cell": {"a": 4.131, "c": 13.159}, "sites": [["La", "4e", 0, 0, 0.3409], ["O", "4d", 0, 0.5, 0.25], ["Te", "2a", 0, 0, 0]], "relaxed_in": "r²SCAN", "starting_structure": "a measured one from the Crystallography Open Database"}, "ground_state": {"method": "r²SCAN", "program": "our DFT code", "energy_above_hull_meV_per_atom": 0, "magnetic_order": "none"}, "notes_on_the_results": {"notes": ["Aligned by the mean electrostatic potential, HSE06's valence-band top lies 0.24 eV below r²SCAN's, and its conduction-band bottom 0.06 eV above r²SCAN's, whose gap is 2.47 eV with the supercell's settings. These values leave out spin–orbit coupling, which narrows the ground state's gap by 0.19 eV. Unless it is said below, a deep level stays put while those edges move, so its depth changes by that edge's shift.", "The level (+2/+1) isn't settled, since if the localised hole comes out too deep, it comes out too near the valence band. The crossing (+2/0) doesn't depend on that, and lies 0.28 eV above the valence-band top. At the level (+1/0) the hole is localised on and around one Te (one with 4 La neighbours). Its energy is taken from the orbital that it empties, in the distorted cell with that orbital filled, since r²SCAN would spread it out, and moves with the valence-band top from r²SCAN to HSE06. In our tests holes that spread this far over their neighbours came out 0.2 to 0.3 eV too deep in a cell of the usual size.", "At a charge of 0, it has 4 La at 2.85 Å and 4 O at 3.05 to 3.09 Å, where O had 4 La at 2.39 Å and 4 O at 2.92 Å. At a charge of +2, it has 1 Te at 2.77 Å, 4 La at 2.84 to 3.17 Å and 4 O at 3.03 to 3.24 Å, where O had 4 La at 2.39 Å and 4 O at 2.92 Å, and lies 0.9 Å off the site, and 2 La atoms have moved 0.7 to 0.8 Å away from the defect's site. At a charge of +1 the defect has the localised hole. 39% of its orbital is on one Te, with 17% on one O nearby. The Te's 4 bonds to La, of 2.85 Å, lengthen by between 0.00 and 0.07 Å. The Te moves 0.21 Å relative to those neighbours.", "The following capture's numbers are only for information, and aren't settled, since the carrier is loosely trapped, and in GaN such a one's emission came out 0.8 eV too low. At a charge of +1 the defect can capture an electron from the conduction-band bottom, which frees 2.47 eV. The atoms then move, by 5.2 amu^½ Å in mass-weighted distance, and give 0.65 eV to phonons, so the emission peaks at 1.82 eV. Of that relaxation, 0.20 eV is the correction for the cell's size, mostly for the ions' polarisation beyond it. The motion and its forces are only those within the cell. By the forces that set off that motion, the phonons' mean energy is 42 meV, and so the Huang–Rhys factor is 15. That makes the band 0.39 eV wide at half its height in the cold, and 0.47 eV at 300 K. The two states' parabolas cross 1.3 eV up, which is the classical barrier to capture without light. Any error in HSE06's gap passes into these energies.", "Much of the conduction-band bottom lies on La, whose 4f levels r²SCAN misplaces, so the defect's levels are less sure than usual.", "These numbers aren't settled, and are only for information. Counted from the valence-band top, the runs put the level (+2/+1) at 0.25 eV.", "The charge +1 is stable by only 0.03 eV, which is within this method's error, so it may not be stable at all. An electron that might trap itself beside it wasn't sought. Only the nearest neighbours are listed, so longer bonds may be left out. HSE06 often makes so wide a gap too narrow, by a few tenths of an eV or, in the widest, by over 2 eV, so levels may lie further from one edge or both than is given, and one just inside the true gap may be missed. The edges' error also passes into the formation energies of charged states, and of those with a shallow or localised carrier."]}, "run_times": {"this_property": ["Our DFT code, r²SCAN single point (5 atoms, 100 k-points): 5 s on 4 vCPUs (AMD EPYC).", "Our DFT code, HSE06 single point with band energies (5 atoms, 147 k-points, bands at 4 k-points): 54 s on 16 vCPUs (AMD EPYC).", "Our DFT code, r²SCAN single point with band energies (5 atoms, 147 k-points, bands at 4 k-points): 6 s on 4 vCPUs (AMD EPYC).", "Our DFT code, r²SCAN DFPT Γ-point phonons, permittivity and Born charges with their ground state (5 atoms, 147 k-points, further k-points of its own for the field's response): 46 s on 4 vCPUs (AMD EPYC).", "pydefect, finite-size charge corrections, 18 runs: 2 to 4 s each on 4 vCPUs, summing to 41 s.", "Its runs, timed or not, include those on the perfect crystal, and any on an element, but not those behind its hull of competing phases."]}}